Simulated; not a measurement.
{"series": "Core levels after adsorption of compounds of Ga on amorphous Al₂O₃ with 7.2 OH per nm²", "what_changes": "the ligands", "about": "These values are gathered from the members' own records, and the series may have further members that aren't given here. A pair of members is compared in the methods that have both. The methods disagree on it if two put it in opposite orders, each by more than any stated margin, and it's otherwise too close to tell if one is within that margin. Signs are counted likewise. A percentage is null where the mean size is within the margin. Agreement between methods doesn't show that they're right.", "quantities": [{"quantity": "Ga 2p3/2 binding energy from the clean face's vacuum level, in eV", "methods_and_checks": ["Plane-wave PAW DFT in VASP 6.6.1, as the difference of total energies with and without a core hole, corrected on a surface for the hole's periodic images. Each functional takes the same structure, which r²SCAN+rVV10 in our DFT code relaxed, mostly from a learned potential's proposal. Each element's binding energies are tied to one measured line, so the functionals' agreement on their size shows little, and it's their changes between members that test them. The runs have a frozen core, and on our test molecules r²SCAN's 2p shifts of Al, Si, P and S were on average 6 to 7% larger than all-electron PySCF's, by up to 0.6 eV, and some metals' were off by as large a share or more. A small shift whose initial- and final-state parts nearly cancel can be off by a larger one. A member with unlike atoms of an element gives the sort that its note names. Unless the quantity names an element, that atom can be of another element from one member to the next, as the one that binds comes first. Outside metals each face has its own zero, its vacuum level, so a change of binding energy between faces includes that of their potentials, and spectra wouldn't show it as it stands. Members can differ in their site and coverage, and their own records have the known errors."], "members": [{"member": "GaCl3", "note": "2p3/2 of Ga in GaCl3, bonded to 3 Cl, and to O of the surface; its sort is unchecked against measurements", "r²SCAN": 1123.59, "HSE06": 1123.67, "PBEsol": 1123.32}, {"member": "GaMe3", "note": "2p3/2 of Ga in GaMe3, bonded to 3 C, and to O of the surface; its sort is unchecked against measurements", "r²SCAN": 1120.95, "HSE06": 1120.95, "PBEsol": 1120.83}, {"member": "GaEt3", "note": "2p3/2 of Ga in GaEt3, bonded to 3 C, and to O of the surface; its sort is unchecked against measurements", "r²SCAN": 1121.0, "HSE06": 1120.99, "PBEsol": 1120.86}], "agreement": {"margin": 0.1, "all methods": {"on_each_member's_sign": {"agree": 3, "disagree": 0}, "on_each_pair's_order": {"agree": 2, "disagree": 0, "too_close_to_tell": 1}}, "HSE06 against r²SCAN": {"on_each_member's_sign": {"agree": 3, "disagree": 0}, "on_each_pair's_order": {"agree": 2, "disagree": 0, "too_close_to_tell": 1}, "mean_difference": 0.0233, "mean_absolute_difference_as_percent_of_the_mean_size": 0.0, "mean_absolute_difference_in_changes_between_members_as_percent_of_their_mean_size": 3.4}, "PBEsol against r²SCAN": {"on_each_member's_sign": {"agree": 3, "disagree": 0}, "on_each_pair's_order": {"agree": 2, "disagree": 0, "too_close_to_tell": 1}, "mean_difference": -0.177, "mean_absolute_difference_as_percent_of_the_mean_size": 0.0, "mean_absolute_difference_in_changes_between_members_as_percent_of_their_mean_size": 5.7}}}, {"quantity": "shift from the substrate's own line, of a surface atom that the species has changed, in eV", "methods_and_checks": ["Plane-wave PAW DFT in VASP 6.6.1, as the difference of total energies with and without a core hole, corrected on a surface for the hole's periodic images. Each functional takes the same structure, which r²SCAN+rVV10 in our DFT code relaxed, mostly from a learned potential's proposal. Each element's binding energies are tied to one measured line, so the functionals' agreement on their size shows little, and it's their changes between members that test them. The runs have a frozen core, and on our test molecules r²SCAN's 2p shifts of Al, Si, P and S were on average 6 to 7% larger than all-electron PySCF's, by up to 0.6 eV, and some metals' were off by as large a share or more. A small shift whose initial- and final-state parts nearly cancel can be off by a larger one. A member with unlike atoms of an element gives the sort that its note names. Unless the quantity names an element, that atom can be of another element from one member to the next, as the one that binds comes first. Outside metals each face has its own zero, its vacuum level, so a change of binding energy between faces includes that of their potentials, and spectra wouldn't show it as it stands. Members can differ in their site and coverage, and their own records have the known errors."], "members": [{"member": "GaCl3", "note": "1s of surface O bonded to H and Al, and to Ga of the species; its sort is unchecked against measurements", "r²SCAN": 2.05, "HSE06": 2.07, "PBEsol": 1.96}, {"member": "GaMe3", "note": "1s of surface O bonded to H and Al, and to Ga of the species; its sort is unchecked against measurements", "r²SCAN": 1.01, "HSE06": 1.0, "PBEsol": 0.95}, {"member": "GaEt3", "note": "1s of surface O bonded to H and Al, and to Ga of the species; its sort is unchecked against measurements", "r²SCAN": 0.96, "HSE06": 0.96, "PBEsol": 0.92}], "agreement": {"margin": 0.1, "all methods": {"on_each_member's_sign": {"agree": 3, "disagree": 0}, "on_each_pair's_order": {"agree": 2, "disagree": 0, "too_close_to_tell": 1}}, "HSE06 against r²SCAN": {"on_each_member's_sign": {"agree": 3, "disagree": 0}, "on_each_pair's_order": {"agree": 2, "disagree": 0, "too_close_to_tell": 1}, "mean_difference": 0.00333, "mean_absolute_difference_as_percent_of_the_mean_size": 0.7, "mean_absolute_difference_in_changes_between_members_as_percent_of_their_mean_size": 2.8}, "PBEsol against r²SCAN": {"on_each_member's_sign": {"agree": 3, "disagree": 0}, "on_each_pair's_order": {"agree": 2, "disagree": 0, "too_close_to_tell": 1}, "mean_difference": -0.0633, "mean_absolute_difference_as_percent_of_the_mean_size": 4.7, "mean_absolute_difference_in_changes_between_members_as_percent_of_their_mean_size": 4.6}}}, {"quantity": "shift of the named atom's line from the free molecule's, in eV", "methods_and_checks": ["Plane-wave PAW DFT in VASP 6.6.1, as the difference of total energies with and without a core hole, corrected on a surface for the hole's periodic images. Each functional takes the same structure, which r²SCAN+rVV10 in our DFT code relaxed, mostly from a learned potential's proposal. Each element's binding energies are tied to one measured line, so the functionals' agreement on their size shows little, and it's their changes between members that test them. The runs have a frozen core, and on our test molecules r²SCAN's 2p shifts of Al, Si, P and S were on average 6 to 7% larger than all-electron PySCF's, by up to 0.6 eV, and some metals' were off by as large a share or more. A small shift whose initial- and final-state parts nearly cancel can be off by a larger one. A member with unlike atoms of an element gives the sort that its note names. Unless the quantity names an element, that atom can be of another element from one member to the next, as the one that binds comes first. Outside metals each face has its own zero, its vacuum level, so a change of binding energy between faces includes that of their potentials, and spectra wouldn't show it as it stands. Members can differ in their site and coverage, and their own records have the known errors."], "members": [{"member": "GaMe3", "note": "2p3/2 of Ga in GaMe3, bonded to 3 C, and to O of the surface; counted from free GaMe3's Ga bonded to 3 C; its sort is unchecked against measurements", "r²SCAN": -2.2, "HSE06": -2.21, "PBEsol": -2.25}, {"member": "GaEt3", "note": "2p3/2 of Ga in GaEt3, bonded to 3 C, and to O of the surface; counted from free GaEt3's Ga bonded to 3 C; its sort is unchecked against measurements", "r²SCAN": -1.77, "HSE06": -1.77, "PBEsol": -1.8}], "agreement": {"margin": 0.1, "all methods": {"on_each_member's_sign": {"agree": 2, "disagree": 0}, "on_each_pair's_order": {"agree": 1, "disagree": 0}}, "HSE06 against r²SCAN": {"on_each_member's_sign": {"agree": 2, "disagree": 0}, "on_each_pair's_order": {"agree": 1, "disagree": 0}, "mean_difference": -0.005, "mean_absolute_difference_as_percent_of_the_mean_size": 0.3, "mean_absolute_difference_in_changes_between_members_as_percent_of_their_mean_size": 2.3}, "PBEsol against r²SCAN": {"on_each_member's_sign": {"agree": 2, "disagree": 0}, "on_each_pair's_order": {"agree": 1, "disagree": 0}, "mean_difference": -0.04, "mean_absolute_difference_as_percent_of_the_mean_size": 2.0, "mean_absolute_difference_in_changes_between_members_as_percent_of_their_mean_size": 4.7}}}, {"quantity": "C 1s binding energy from the clean face's vacuum level, in eV", "methods_and_checks": ["Plane-wave PAW DFT in VASP 6.6.1, as the difference of total energies with and without a core hole, corrected on a surface for the hole's periodic images. Each functional takes the same structure, which r²SCAN+rVV10 in our DFT code relaxed, mostly from a learned potential's proposal. Each element's binding energies are tied to one measured line, so the functionals' agreement on their size shows little, and it's their changes between members that test them. The runs have a frozen core, and on our test molecules r²SCAN's 2p shifts of Al, Si, P and S were on average 6 to 7% larger than all-electron PySCF's, by up to 0.6 eV, and some metals' were off by as large a share or more. A small shift whose initial- and final-state parts nearly cancel can be off by a larger one. A member with unlike atoms of an element gives the sort that its note names. Unless the quantity names an element, that atom can be of another element from one member to the next, as the one that binds comes first. Outside metals each face has its own zero, its vacuum level, so a change of binding energy between faces includes that of their potentials, and spectra wouldn't show it as it stands. Members can differ in their site and coverage, and their own records have the known errors."], "members": [{"member": "GaMe3", "note": "1s of C in GaMe3, bonded to 3 H and Ga; its sort is unchecked against measurements", "r²SCAN": 288.17, "HSE06": 288.18, "PBEsol": 288.23}, {"member": "GaEt3", "note": "1s of C in GaEt3, bonded to 2 H, C and Ga; its sort is unchecked against measurements", "r²SCAN": 288.33, "HSE06": 288.36, "PBEsol": 288.42}], "agreement": {"margin": 0.1, "all methods": {"on_each_member's_sign": {"agree": 2, "disagree": 0}, "on_each_pair's_order": {"agree": 1, "disagree": 0}}, "HSE06 against r²SCAN": {"on_each_member's_sign": {"agree": 2, "disagree": 0}, "on_each_pair's_order": {"agree": 1, "disagree": 0}, "mean_difference": 0.02, "mean_absolute_difference_as_percent_of_the_mean_size": 0.0, "mean_absolute_difference_in_changes_between_members_as_percent_of_their_mean_size": 12.5}, "PBEsol against r²SCAN": {"on_each_member's_sign": {"agree": 2, "disagree": 0}, "on_each_pair's_order": {"agree": 1, "disagree": 0}, "mean_difference": 0.075, "mean_absolute_difference_as_percent_of_the_mean_size": 0.0, "mean_absolute_difference_in_changes_between_members_as_percent_of_their_mean_size": 18.8}}}]}